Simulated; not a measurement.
{"formula": "Ca7Bi3O2", "space_group": "Cmmm", "property": "electric field gradients and quadrupole couplings", "method": {"name": "r²SCAN+rVV10", "program": "dft", "known_error": "In our tests on 74 crystals, 83 quadrupole couplings of various elements lay typically 10% from the measured ones, and within 25% four times in five, though small ones can be far off."}, "notes": ["The gradients are for atoms at rest. Vzz is the tensor's principal value of largest size. A coupling is the size of eQVzz/h, for the isotope's tabulated quadrupole moment Q (Stone, IAEA, INDC(NDS)-0833, 2021, and for Bi arXiv:2503.19488). A site's number counts its element's sites in the structure's order. The gradients are calculated with harder PAW data than usual, which can change the gradients at elements other than Bi by about a tenth.", "Spin–orbit coupling is left out, which can move the gradients at and beside Bi. In our tests it moved some heavy elements' by next to nothing, and Bi's in Bi₂Se₃ by over half."], "caution": "Some of these results are doubtful; see the notes after them.", "structure": {"cell": {"a": 4.802, "b": 26.318, "c": 4.657}, "sites": [["Ca", "2a", 0, 0, 0], ["Ca", "4i", 0, 0.1985, 0], ["Ca", "4i", 0, 0.4054, 0], ["Ca", "4j", 0, 0.0957, 0.5], ["Bi", "2c", 0.5, 0, 0.5], ["Bi", "4j", 0, 0.3165, 0.5], ["O", "4i", 0, 0.0897, 0]], "relaxed_in": "r²SCAN+rVV10", "starting_structure": "a calculated one from the Alexandria database"}, "values": {"sites": {"Ca1": {"Vzz_1e21_V_per_m2": -4.82, "asymmetry": 0.01, "isotope": "43Ca", "quadrupole_coupling_size_MHz": 4.75, "highest_NQR_line_MHz": 1.02}, "Ca2": {"Vzz_1e21_V_per_m2": 2.14, "asymmetry": 0.03, "isotope": "43Ca", "quadrupole_coupling_size_MHz": 2.11, "highest_NQR_line_MHz": 0.453}, "Ca3": {"Vzz_1e21_V_per_m2": -3.69, "asymmetry": 0.09, "isotope": "43Ca", "quadrupole_coupling_size_MHz": 3.64, "highest_NQR_line_MHz": 0.779}, "Ca4": {"Vzz_1e21_V_per_m2": -5.47, "asymmetry": 0.07, "isotope": "43Ca", "quadrupole_coupling_size_MHz": 5.39, "highest_NQR_line_MHz": 1.16}, "Bi1": {"Vzz_1e21_V_per_m2": -6.31, "asymmetry": 0.31, "Vzz_axis": "along c", "isotope": "209Bi", "quadrupole_coupling_size_MHz": 64.4, "highest_NQR_line_MHz": 10.7}, "Bi2": {"Vzz_1e21_V_per_m2": -8.08, "asymmetry": 0.33, "Vzz_axis": "along a", "isotope": "209Bi", "quadrupole_coupling_size_MHz": 82.4, "highest_NQR_line_MHz": 13.6}, "O": {"Vzz_1e21_V_per_m2": 1.41, "asymmetry": 0.94, "isotope": "17O", "quadrupole_coupling_size_MHz": 0.875, "highest_NQR_line_MHz": 0.234}}}, "ground_state": {"method": "r²SCAN+rVV10", "program": "dft", "energy_above_hull_meV_per_atom": 114, "magnetic_order": "none"}, "notes_on_the_results": {"notes": ["At Bi1, a coarser mesh of k-points changes the gradient by 9%.", "By Löwdin's projections, Bi1's p orbital along the axis of Vzz holds 1.38 electrons, and the two across it 1.37 each on average; Bi2's p orbital along the axis of Vzz holds 1.38 electrons, and the two across it 1.36 each on average. These counts move charge from anions to cations, so they compare only between sites with like neighbours, and to about 0.03 electron. In our tests an imbalance of under 0.2 electron followed the gradient poorly.", "At Ca1, Ca2, Ca3, Ca4 and O, a coarser mesh of k-points may change the gradient by up to a quarter, or by 0.04 × 10²¹ V/m² where it is small.", "Where the asymmetry is near 1, Vzz's sign and axis say little."]}, "run_times": {"this_property": ["r²SCAN+rVV10 single point with electric field gradients, 2 runs (12 atoms, 800 eV cutoff): 39 s (280 k-points) and 47 s (630 k-points) on 16 vCPUs (AMD EPYC).", "r²SCAN+rVV10 single point (12 atoms, 288 k-points): 18 s on 16 vCPUs (AMD EPYC).", "Together these used 28 vCPU-minutes."]}}